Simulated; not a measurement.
{"title": "First ligand exchange, on hydroxylated wurtzite ZnO(0001), with 5.6 bridging OH per nm²: SiH₂(NEt₂)₂ binds at O–H and loses NEt₂ as HNEt₂", "sort": "first ligand exchange", "process": "Steps of this sort occur in a precursor's half-cycle of atomic layer deposition. These molecules and this surface are one of many combinations that were calculated for comparison, and need not be a working process.", "equation": "O–H* + SiH₂(NEt₂)₂ → O–SiH₂(NEt₂)* + HNEt₂", "notation": "A star marks what is bound to the surface. NEt₂ is diethylamido.", "surface": "hydroxylated wurtzite ZnO(0001), with 5.6 bridging OH per nm²", "molecules": ["SiH₂(NEt₂)₂, bis(diethylamino)silane (BDEAS)", "HNEt₂, diethylamine"], "series": [{"series": "on several surfaces: SiH₂(NEt₂)₂ binds at X–H and loses NEt₂ as HNEt₂", "what_changes": "the surface", "here": "hydroxylated wurtzite ZnO(0001), with 5.6 bridging OH per nm²"}, {"series": "on hydroxylated wurtzite ZnO(0001), with 5.6 bridging OH per nm²: SiH₂L₂ binds at O–H and loses L as HL", "what_changes": "the ligand L", "here": "NEt₂"}], "method": {"slab": "The slab was cut from the bulk crystal, with 4 bilayers, of which the lowest 2 are held. It has one OH for every two top Zn, at places that were sought with the learned potential PET-MAD and ranked in r²SCAN+rVV10. Its back has H on half of the O, which fills its bands. The cell has r²SCAN+rVV10's own lattice constants. The slab is undoped, so the field of the crystal's spontaneous polarisation isn't screened by carriers. For this record DFT relaxed all but the 54 held atoms of the slab's 114 (Zn₄₈H₁₂O₅₄), in a periodic cell of 11.17 by 11.17 Å at 120° (1.08 nm²) that is 30 Å high. Any DFT that went into making the slab beforehand, as for its lattice constants, was done in our DFT code, another plane-wave PAW code.", "dft": "Plane-wave PAW DFT in VASP 6.6.1, with a cutoff of 500 eV, the Γ point alone, Gaussian smearing of 0.01 eV and a dipole correction. Each gas is one molecule in a box, at the same cutoff. The PAW datasets are VASP's C_GW_new, H_GW, N_GW_new, O_GW_new, Si and Zn_GW, whose projectors are applied in real space on slabs. Structures were converged on r²SCAN+rVV10's own forces, to 0.03 eV/Å unless a doubt says otherwise, by our optimiser, in which a learned potential only chooses the next point. Each energy is then a single point from a fresh start, with its total moment held at a whole number. Where a closed shell on a slab had orbitals that polarise easily, or a narrow gap, a start with opposed moments was tried too, and a triplet if that won, if the gap was narrow or, in r²SCAN+rVV10, if one atom had filled and empty levels close together. A molecule with a small gap was tried at other total moments. Other methods began from r²SCAN+rVV10's moments, and on a slab kept an open shell's total. The lowest state is given, and that search can miss a lower one. The values in HSE06-D3(BJ), rev-vdW-DF2 and RPBE are such single points on r²SCAN+rVV10's structures, and not those methods' own minima or saddles. RPBE has no dispersion term, so can put a state that dispersion binds, as it does a large adsorbed molecule, far too high. Short launches in RPBE start each run, seed its spins, and print the charges of r²SCAN+rVV10's orbitals, which they then hold still. Their energies and forces, of which VASP can warn, aren't used.", "search": "Paths were searched with the potential PET-MAD (PET-MAD-S 1.6, learned from r²SCAN without spin), with D3(BJ) added. From 8 choices of reacting atoms it relaxed 224 poses with the bonds half made, tried to climb from 37 of them to saddles, and drove the bonds from 20 other starts, and found 28 paths, repeats included. The choices were of these sorts: at an OH bonded to three Zn, with that group's own hydrogen; at an OH bonded to three Zn, with the proton of a neighbour, an OH bonded to three Zn; at an O atom bonded to four Zn, with the proton of a neighbour, an OH bonded to three Zn. A second learned potential made 191 further searches for saddles and relaxed 200 poses of the adsorbed gas. 8 of the lowest paths were then tried in DFT. A path, or another reaction altogether, may exist."}, "known_errors": ["This sort of step missed our check against measurements. Against 4 measured apparent activation energies, of silanes with silica's OH and of water with Al–CH₃, with zero-point terms added, r²SCAN+rVV10 was off by 0.27 eV on average (31% of their mean size), and too low in 2. On the same structures the error was 0.26 eV (30%) in HSE06-D3(BJ), 0.28 eV (33%) in rev-vdW-DF2, 0.48 eV (56%) in RPBE. Of 5 differences over 0.3 eV between those cases, r²SCAN+rVV10 had the right sign in 3, and was off by 0.45 eV (55%) on average. One reference was measured in supercritical CO₂, and one is our slope through two measured rates. No barrier of a metal precursor, or on a nitride, was checked. As a rough test of energies, one molecule's ligand exchanges in r²SCAN+rVV10 released this share of a whole cycle's measured heat, which includes the film's condensation: 72% for Al₂O₃. These checks, and any counts of repeated searches, are from calculations in our DFT code, another code. On our DFT code's structures for 81 cases, VASP's barriers and energies differed from that code's by a mean 0.016 eV in r²SCAN+rVV10 (1.4% of their mean size), by 0.009 eV or less in HSE06-D3(BJ) and RPBE (under 1%), and by 0.031 eV in rev-vdW-DF2 (3%). In the 38 quickest of 64 cases that were repeated whole, r²SCAN+rVV10's values differed by a median 0.013 eV (1%). But three of those searches ended with another path or site, and had values up to fourfold, or 1.5 eV, apart.", "In 97 random steps of this kind, searched with one potential, a second search with twice the tries found a path more than 0.1 eV lower, or one with no barrier, in 16, where barriers averaged 0.9 eV. Three slower ones hadn't ended, and neither search can find a mechanism that wasn't among its routes.", "In our DFT code, a finer k-mesh moved barriers and reaction energies by under 0.01 eV on average (under 1%), and by 0.17 eV at most.", "Energies are electronic ones, extrapolated to no smearing, with no zero-point, thermal or entropy terms and no spin–orbit coupling. They hold for this slab and coverage, and the slab's size wasn't varied for this case."], "reacting_bonds": {"where_the_product's_search_began": "at an OH bonded to three Zn, with that group's own hydrogen", "bonds_to_form": ["H112–N120", "Si115–O106"], "bonds_to_break": ["O106–H112"], "bonds_free_to_break_or_stay": ["Si115–N120"]}, "outcome": "No path for this step was found, so the barrier is unknown. One search ended thus: “The search hadn't ended after 182 DFT calculations.” The product is the lowest that a separate search with the potential found, relaxed by DFT.", "values": [{"quantity": "barrier", "definition": "No path was found.", "eV": null}, {"quantity": "adsorption energy", "definition": "The energy of the adsorbed complex less that of the reactants apart. It's negative where the gas binds. In that state O106–Si115 formed already, though none of the step's bonds has parted. The value includes a change of the surface's own, in which Zn102–O106 parted. Only places near the reacting sites were searched.", "eV": {"r²SCAN+rVV10": -1.87, "HSE06-D3(BJ)": -1.9, "rev-vdW-DF2": -1.47, "RPBE": 0.71}, "agreement": "The slab's 3 methods with dispersion agree on the sign, and span 0.43 eV, or 23% of r²SCAN+rVV10's value. RPBE, without dispersion, has the opposite sign to r²SCAN+rVV10."}, {"quantity": "reaction energy", "definition": "The energy of the products apart less that of the reactants apart. It's negative where the step releases energy.", "eV": {"r²SCAN+rVV10": -1.3, "HSE06-D3(BJ)": -1.34, "rev-vdW-DF2": -1.08, "RPBE": -0.35}, "agreement": "The slab's 3 methods with dispersion agree on the sign, and span 0.26 eV, or 20% of r²SCAN+rVV10's value. RPBE, without dispersion, has the same sign as r²SCAN+rVV10."}], "notes": ["HSE06-D3(BJ)'s exact exchange is on VASP's coarser grid (PRECFOCK = Fast). "], "states": {"about": "All of these are r²SCAN+rVV10's, unless a key names another method. An atom's number is its place in the cell, and a bonded neighbour is any atom within about 1.3 times the sum of the covalent radii, which at a saddle can be a mere contact. Energies count from the surface before the step, with any arriving gas far away. Stiff vibrations are the harmonic ones above 1300 cm⁻¹, of the atoms around the reacting bonds alone. A slab's gap and edges are those of the whole thin slab at its k-points, surface states and underside included, so they aren't the material's own. Where a molecule has no bound empty level, its LUMO is a state of its box. The dipole is the whole cell's, and is positive where its positive end is on top. Bader's charges are from VASP's smooth valence density, in basins that critic2 found, and in tests lay up to 0.23 e from those of our DFT code (about 6% of Si's, and 10% of H's). ", "in_order": [{"state": "the surface before the step", "is": "a minimum", "lengths_Å": {"O106–H112": 0.96}, "stiff_vibrations_per_cm": [3818], "bonded_neighbours_Å": {"O106": "H112 0.96, Zn102 2.10, Zn92 2.20, Zn94 2.21", "H112": "O106 0.96"}, "bader_charges_e": {"O106": -1.31, "H112": 0.61}, "gap_eV": {"r²SCAN+rVV10": 1.53, "HSE06-D3(BJ)": 2.83}, "band_edges_from_the_vacuum_eV": {"r²SCAN+rVV10": {"highest_filled": -4.21, "lowest_empty": -2.67}, "HSE06-D3(BJ)": {"highest_filled": -5.0, "lowest_empty": -2.18}}, "dipole_e_Å": 0.35}, {"state": "the arriving gas", "is": "a molecule of SiC₈H₂₂N₂", "lengths_Å": {"Si115–N120": 1.71}, "bonded_neighbours_Å": {"Si115": "H116 1.49, H117 1.49, N120 1.71, N135 1.71", "N120": "C121 1.46, C119 1.46, Si115 1.71"}, "bader_charges_e": {"Si115": 2.86, "N120": -1.57}, "homo_lumo_gap_eV": {"r²SCAN+rVV10": 4.8, "HSE06-D3(BJ)": 5.16}}, {"state": "the adsorbed complex", "is": "a minimum off the path, the lowest that was found with the gas whole, which may lie at another site", "energy_eV": -1.87, "lengths_Å": {"Si115–N120": 1.74, "Si115–O106": 1.7, "N135–Zn102": 2.15}, "bonded_neighbours_Å": {"Zn102": "O85 1.97, O90 1.97, O84 1.98, N135 2.15", "O106": "H112 1.01, Si115 1.70, Zn92 2.00", "Si115": "H116 1.52, H117 1.65, O106 1.70, N120 1.74, N135 1.88", "N120": "C119 1.45, C121 1.46, Si115 1.74", "N135": "C136 1.49, C134 1.49, Si115 1.88, Zn102 2.15"}, "bader_charges_e": {"Zn102": 1.25, "O106": -1.48, "Si115": 2.97, "N120": -1.52, "N135": -1.38, "sum over the atoms from the gas": 0.21}, "gap_eV": {"r²SCAN+rVV10": 1.58, "HSE06-D3(BJ)": 2.67}, "dipole_e_Å": -0.06, "other_bonds_since_the_reactants": "Zn94–H117 and Zn102–N135 formed, and Zn92–O103, Zn94–O106 and Zn102–O106 parted"}, {"state": "the surface after the step", "is": "a minimum", "lengths_Å": {"Si115–O106": 1.62}, "stiff_vibrations_per_cm": [2129, 2142], "bonded_neighbours_Å": {"O106": "Si115 1.62, Zn102 2.08, Zn94 2.29", "Si115": "H116 1.49, H117 1.50, O106 1.62, N135 1.72"}, "bader_charges_e": {"O106": -1.51, "Si115": 2.91}, "gap_eV": {"r²SCAN+rVV10": 1.59, "HSE06-D3(BJ)": 2.9}, "band_edges_from_the_vacuum_eV": {"r²SCAN+rVV10": {"highest_filled": -4.59, "lowest_empty": -3.0}, "HSE06-D3(BJ)": {"highest_filled": -5.41, "lowest_empty": -2.51}}, "dipole_e_Å": 0.13}, {"state": "the leaving gas", "is": "a molecule of C₄H₁₁N", "lengths_Å": {"H112–N120": 1.02}, "bonded_neighbours_Å": {"H112": "N120 1.02", "N120": "H112 1.02, C119 1.46, C121 1.46"}, "bader_charges_e": {"H112": 0.4, "N120": -1.16}, "homo_lumo_gap_eV": {"r²SCAN+rVV10": 5.1, "HSE06-D3(BJ)": 5.55}}]}, "structures": {"about": "Positions in Å of the reacting groups and the atoms that hold them, with the vacuum along +z. The slab is periodic in its plane, so two bonded atoms may be printed a cell apart. The minima and saddles are r²SCAN+rVV10's.", "the surface before the step": "Zn92 0.67 8.03 15.58; Zn94 0.67 4.81 15.58; Zn102 -1.88 6.42 15.32; O106 -0.31 6.42 16.71; H112 -0.45 6.42 17.67", "the surface after the step": "Zn92 0.68 8.05 15.55; Zn94 0.67 4.79 15.55; Zn102 -1.89 6.41 15.31; O106 -0.41 6.39 16.78; Si115 -0.49 6.41 18.39; H116 -1.38 7.53 18.83; H117 -1.03 5.11 18.91; C133 2.72 8.32 18.50; C134 1.56 7.95 19.42; N135 1.00 6.63 19.22; C136 1.83 5.51 19.63; C137 2.53 4.76 18.49; H138 2.43 8.22 17.45; H139 3.59 7.68 18.67; H140 3.02 9.36 18.66; H141 1.89 8.05 20.47; H142 0.75 8.68 19.28; H143 2.59 5.88 20.33; H144 1.22 4.79 20.19; H145 1.79 4.27 17.84; H146 3.14 5.43 17.88; H147 3.18 3.97 18.89"}, "run_times": ["search for the step's paths with the learned potential PET-MAD and D3(BJ) (147 atoms): 10,842 s on 16 vCPUs (AMD EPYC).", "first guesses at the step's saddles with the learned potential PET-MAD and D3(BJ) (147 atoms): 976 s on 16 vCPUs (AMD EPYC).", "searches for saddles and their ends with a learned potential, and not DFT, 3 runs (147 atoms): 24 to 408 s each on one shared H100.", "turning groups about their bonds, with no energies: 6 s on 4 vCPUs (AMD EPYC).", "relaxations with a learned potential, and not DFT, 2 runs (131 to 147 atoms): 34 to 50 s each on one shared H100.", "checks of the proposed structures with the learned potential PET-MAD and D3(BJ), 2 runs (147 atoms): 84 to 595 s each on 8 vCPUs (AMD EPYC, Intel Xeon).", "r²SCAN+rVV10 relaxation in VASP, with the learned potential PET-MAD choosing the steps, 9 runs (114 to 147 atoms): 943 to 2,425 s each on 32 vCPUs (AMD EPYC, Intel Xeon).", "r²SCAN+rVV10 single point in VASP, after a rough start in RPBE, 9 runs (114 to 147 atoms): 645 to 1,429 s each on 32 vCPUs (AMD EPYC, Intel Xeon).", "r²SCAN+rVV10 relaxation of a molecule in VASP, with the learned potential PET-MAD choosing the steps, 4 runs (16 to 33 atoms): 117 to 4,027 s each on 8 vCPUs (AMD EPYC).", "r²SCAN+rVV10 single point of a molecule in VASP, after a rough start in RPBE, 3 runs (16 to 33 atoms): 114 to 244 s each on 8 vCPUs (AMD EPYC).", "r²SCAN+rVV10 search for saddles and their ends in VASP, with the learned potential PET-MAD choosing the steps (147 atoms): 87,269 s on 32 vCPUs (AMD EPYC).", "search for the lowest product with the learned potential PET-MAD and D3(BJ) (147 atoms): 615 s on 16 vCPUs (Intel Xeon).", "relaxations with the learned potential PET-MAD and D3(BJ) (131 atoms): 203 s on 16 vCPUs (AMD EPYC).", "rev-vdW-DF2 single point of a molecule in VASP, after a rough start in RPBE, 2 runs (16 to 33 atoms): 123 to 1,182 s each on 8 vCPUs (Intel Xeon).", "RPBE single point of a molecule in VASP, after a rough start in RPBE, 2 runs (16 to 33 atoms): 42 to 104 s each on 8 vCPUs (AMD EPYC, Intel Xeon).", "HSE06-D3(BJ) single point of a molecule in VASP, after a rough start in RPBE, 2 runs (16 to 33 atoms): 100 to 147 s each on 8 vCPUs (AMD EPYC, Intel Xeon).", "rev-vdW-DF2 single point in VASP, after a rough start in RPBE, 3 runs (114 to 147 atoms): 630 to 1,061 s each on 16 vCPUs (AMD EPYC).", "RPBE single point in VASP, after a rough start in RPBE, 3 runs (114 to 147 atoms): 535 to 1,392 s each on 16 vCPUs (AMD EPYC, Intel Xeon).", "HSE06-D3(BJ) single point in VASP, after a rough start in RPBE, 3 runs (114 to 147 atoms): 892 to 1,396 s each on 32 vCPUs (AMD EPYC).", "r²SCAN+rVV10 force constants by finite differences in VASP, 3 runs (114 to 147 atoms): 7,616 to 25,811 s each on 32 vCPUs (AMD EPYC, Intel Xeon).", "r²SCAN+rVV10 force constants by finite differences in VASP, 2 runs (16 to 33 atoms): 4,610 to 12,337 s each on 8 vCPUs (AMD EPYC, Intel Xeon)."]}